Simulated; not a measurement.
{"formula": "CaCu3Cr2Sb2O12", "space_group": "Pn-3", "property": "relaxed structure and formation energy", "method": {"name": "r²SCAN+U (U = 1 eV on Cr)", "program": "dft", "known_error": "On oxides and halides with a U in our tests, it missed measured formation enthalpies by 0.03 eV per atom and volumes by 1% on average. Its competing phases and elements may have used any of our builds. Put on one zero, their energies agreed within 0.13 meV per atom in nine of ten, but about one magnetic run in fifty ended in another state."}, "notes": ["A learned potential took the relaxation's first steps, and DFT finished it. No distortion of lower symmetry was looked for, except any that an order of spins or orbitals brings, so the crystal may be unstable against one.", "The values with spin–orbit coupling rest on a further run, with no atom moved and the spins started along c. All the others leave it out.", "The hull is built from a list of measured and predicted phases of these elements, in the same method. Most of those were relaxed by a learned potential and then loosely by DFT, which in a few left the potential's cell as it was.", "The energies of the metals with a U, and of O₂, F₂ and Cl₂, each have a shift that is fitted to measured formation enthalpies.", "Our list of phases has no other structure of this formula, so none was compared.", "r²SCAN binds monovalent Cu in oxides too weakly against divalent Cu and the metal, by about 0.1 eV for each Cu atom in our test against measurement. So it makes Cu₂O unstable against CuO and Cu, though the real one is stable.", "r²SCAN+U can choose the wrong magnetic order, or give one to a crystal that really has none."], "caution": "Some of these results are doubtful; see the notes after them.", "values": {"formation_energy_eV_per_atom": -1.812, "energy_above_hull_meV_per_atom": 12, "band_gap_eV": 1.45, "gap_is_direct": false, "least_direct_gap_eV": 1.51, "density_g_per_cm3": 6.17, "volume_Å3_per_atom": 10.37, "magnetic_order": "ferrimagnetic", "kind_of_order_is_decided_in_this_method": true, "net_moment_μB_per_formula_unit": 3.0, "formation_energy_with_spin_orbit_eV_per_atom": -1.808, "band_gap_with_spin_orbit_eV": 1.44, "dimensions_of_bonding": 3, "is_polar": false, "nearest_neighbours_Å": {"Cu–O": 1.96, "Sb–O": 1.98, "Cr–O": 1.99, "Ca–O": 2.62}, "neighbours": {"Ca": "12 O at 2.62 Å [CaO₁₂ icosahedron]", "Cu": "8 O (4 at 1.96 and 4 at 2.82 Å) [CuO₄ square, angles 84 to 96°; 4 more O at 3.31 Å]", "Cr": "6 O at 1.99 Å [CrO₆ octahedron]", "Sb": "6 O at 1.98 Å [SbO₆ octahedron]", "O": "2 Cu at 1.96 and 2.82 Å, 1 Sb at 1.98 Å, 1 Cr at 1.99 Å and 1 Ca at 2.62 Å"}, "shortest_distances_of_other_pairs_Å": {"Ca–Cr": 3.23, "Ca–Sb": 3.23, "Cu–Cr": 3.23, "Cu–Sb": 3.23, "Ca–Cu": 3.73, "Cu–Cu": 3.73, "Cr–Sb": 3.73}, "lowest_mixture_of_other_formulas": [{"formula": "CuO", "space_group": "C2/c", "share_of_atoms": 0.3, "formation_energy_eV_per_atom": -0.845, "structure_is_from": "the Materials Project"}, {"formula": "CrSbO4", "space_group": "I4_1md", "share_of_atoms": 0.3, "formation_energy_eV_per_atom": -1.996, "structure_is_by_analogy": true}, {"formula": "Ca2Sb2O7", "space_group": "Imma", "share_of_atoms": 0.275, "formation_energy_eV_per_atom": -2.454, "structure_is_from": "the Materials Project"}, {"formula": "Cr2O3", "space_group": "R-3c", "share_of_atoms": 0.125, "formation_energy_eV_per_atom": -2.375, "structure_is_from": "the Materials Project"}], "energy_above_that_mixture_meV_per_atom": 12}, "structure": {"origin_choice": 2, "cell": {"a": 7.458}, "sites": [["Ca", "2a", 0.25, 0.25, 0.25], ["Cu", "6d", 0.25, 0.75, 0.75], ["Cr", "4b", 0, 0, 0], ["Sb", "4c", 0.5, 0.5, 0.5], ["O", "24h", 0.0542, 0.5737, 0.7504]], "relaxed_in": "r²SCAN+U (U = 1 eV on Cr)", "before_relaxation": {"source": "a calculated one from the Open Quantum Materials Database", "space_group": "Pn-3", "origin_choice": 2, "cell": {"a": 7.485}, "sites": [["Ca", "2a", 0.25, 0.25, 0.25], ["Cu", "6d", 0.25, 0.75, 0.75], ["Cr", "4b", 0, 0, 0], ["Sb", "4c", 0.5, 0.5, 0.5], ["O", "24h", 0.0557, 0.5756, 0.7507]]}}, "notes_on_the_results": {"notes": ["Through its 12 O, Ca shares faces with 4 Cr and 4 Sb, edges with 6 Cu, and corners with 12 Cu. Through its 8 O, Cu shares edges with 2 Ca, 4 Cu, 4 Cr and 4 Sb, and corners with 4 Ca. Through its 6 O, Cr shares faces with 2 Ca, edges with 6 Cu, and corners with 6 Sb. Through its 6 O, Sb shares faces with 2 Ca, edges with 6 Cu, and corners with 6 Cr.", "The formation energy is relative to fcc Ca, fcc Cu, Cr's fitted energy, rhombohedral Sb and O₂'s fitted energy.", "The relaxed crystal is itself among the listed phases, one from the Materials Project, and the Materials Project or the COD lists a sample in its space group.", "Occupations of the d shells' natural orbitals, out of 1 for each spin, with U = 1 eV on Cr: Cr, majority 0.98, 0.97 × 2, 0.29 × 2 and minority 0.23 × 2, 0.11, 0.09 × 2.", "The band gap is indirect, from Γ to a point near k = (0.33, 0, 0). At their nearest, the two edges' k-points lie 0.28 Å⁻¹ apart. Both edges of the gap belong to the majority spin. The least direct gap within one spin lies at a point near k = (0.17, 0, 0). Here k is in the reciprocal axes of the conventional cell.", "The crystal has moments on Cu, which has no U, and in our tests on such compounds the gap in r²SCAN+U was typically a third of HSE06's."]}, "run_times": {"relaxation_and_ground_state": ["The learned potential PET-OMat, first guess at the structure, which DFT may not use (40 atoms): 11 s on 4 vCPUs (AMD EPYC).", "r²SCAN+U single point, 5 runs (40 atoms): from 13 s (3×3×3 k-mesh, light settings) to 25 s (32 k-points, spin-polarised, light settings) on 4 vCPUs (AMD EPYC), summing to 98 s.", "r²SCAN+U single point, 15 runs (spin-polarised): from 9 s (40 atoms, 3×3×3 k-mesh, light settings) to 50 s (80 atoms, 16 k-points, light settings) on 16 vCPUs (AMD EPYC), summing to 7.4 min.", "r²SCAN+U relaxation, 2 runs (40 atoms, 3×3×3 k-mesh, spin-polarised, 5 steps): 15 to 16 s each on 16 vCPUs (AMD EPYC).", "r²SCAN+U single point with band energies, 3 runs (40 atoms, spin-polarised): from 19 s (3×3×3 k-mesh, bands at 12 k-points) to 24 s (5×5×5 k-mesh, bands at 17 k-points) on 16 vCPUs (AMD EPYC), summing to 65 s.", "r²SCAN+U+SOC single point with band energies (40 atoms, 3×3×3 k-mesh, bands at 12 k-points): 50 s on 16 vCPUs (AMD EPYC).", "Together these used 2.8 vCPU-hours."]}}